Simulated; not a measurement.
{"formula": "Sr3In2Ga9", "space_group": "Immm", "property": "relaxed structure and formation energy", "method": {"name": "r²SCAN", "program": "dft", "known_error": "On alloys and other crystals with few anions or none in our tests, it missed measured formation enthalpies by 0.05 eV per atom and volumes by 1.5% on average. Its competing phases and elements may have used any of our builds. Put on one zero, their energies agreed within 0.13 meV per atom in nine of ten, but about one magnetic run in fifty ended in another state."}, "notes": ["A learned potential took the relaxation's first steps, and DFT finished it. No distortion of lower symmetry was looked for, except any that an order of spins or orbitals brings, so the crystal may be unstable against one.", "The hull is built from a list of measured and predicted phases of these elements, in the same method. Most of those were relaxed by a learned potential and then loosely by DFT, which in a few left the potential's cell as it was.", "The states at the Fermi level are averaged over about 0.1 eV.", "A label such as Sr1 counts that element's sites, in the structure's order.", "The formation energy is relative to fcc Sr (ferromagnetic in r²SCAN, unlike the real metal; the moments lower that metal by about 8 meV per Sr atom), tetragonal In and α-Ga.", "Our list of phases has no other structure of this formula, so none was compared."], "structure": {"cell": {"a": 4.407, "b": 10.411, "c": 13.757}, "sites": [["Sr", "2a", 0, 0, 0], ["Sr", "4i", 0, 0, 0.3175], ["In", "4h", 0, 0.216, 0.5], ["Ga", "2d", 0.5, 0, 0.5], ["Ga", "8l", 0, 0.2641, 0.158], ["Ga", "8l", 0, 0.3755, 0.3333]], "relaxed_in": "r²SCAN", "before_relaxation": {"source": "a calculated one from the Alexandria database", "space_group": "Immm", "cell": {"a": 4.453, "b": 10.578, "c": 13.841}, "sites": [["Sr", "2a", 0, 0, 0], ["Sr", "4i", 0, 0, 0.3164], ["In", "4h", 0, 0.2148, 0.5], ["Ga", "2d", 0.5, 0, 0.5], ["Ga", "8l", 0, 0.2657, 0.1575], ["Ga", "8l", 0, 0.3756, 0.334]]}}, "values": {"formation_energy_eV_per_atom": -0.404, "energy_above_hull_meV_per_atom": 84, "cohesive_energy_eV_per_atom": 2.96, "band_gap_eV": 0.0, "states_at_fermi_level_per_eV_per_atom": 0.34, "unenhanced_sommerfeld_coefficient_mJ_per_K2_per_mol_of_atoms": 0.8, "density_g_per_cm3": 5.89, "volume_Å3_per_atom": 22.54, "magnetic_order": "none", "dimensions_of_bonding": 3, "is_polar": false, "nearest_neighbours_Å": {"Ga–Ga": 2.59, "In–Ga": 2.83, "Sr–Ga": 3.29}, "neighbours": {"Sr1": "12 Ga (8 at 3.43 and 4 at 3.50 Å) and 4 In at 3.69 Å", "Sr2": "12 Ga at 3.29 to 3.52 Å and 2 In at 3.37 Å", "In": "8 Ga (2 at 2.83, 4 at 3.10 and 2 at 3.15 Å) and 4 Sr (2 at 3.37 and 2 at 3.69 Å) [distorted cuboctahedron]", "Ga1": "4 In at 3.15 Å, 4 Ga at 3.28 Å and 4 Sr at 3.34 Å [cuboctahedron]", "Ga2": "6 Ga (3 at 2.64 to 2.68 and 3 at 3.28 to 3.37 Å), 2 In at 3.10 Å and 4 Sr (2 at 3.32, 1 at 3.50 and 1 at 3.52 Å) [distorted cuboctahedron]", "Ga3": "4 Ga (1 at 2.59, 2 at 2.64 and 1 at 2.68 Å), 1 In at 2.83 Å and 4 Sr (2 at 3.29 and 2 at 3.43 Å)"}, "lowest_mixture_of_other_formulas": [{"formula": "SrGa4", "space_group": "I4/mmm", "share_of_atoms": 0.804, "formation_energy_eV_per_atom": -0.479, "structure_is_from": "the Materials Project"}, {"formula": "SrIn2", "space_group": "P6_3/mmc", "share_of_atoms": 0.107, "formation_energy_eV_per_atom": -0.621, "structure_is_from": "the Materials Project"}, {"formula": "SrIn4", "space_group": "I4/mmm", "share_of_atoms": 0.089, "formation_energy_eV_per_atom": -0.407, "structure_is_from": "the Materials Project"}], "energy_above_that_mixture_meV_per_atom": 84}, "notes_on_the_results": {"notes": ["No moments survive from a start with parallel spins."]}, "run_times": {"relaxation_and_ground_state": ["r²SCAN single point, 2 runs (14 atoms): 14 s (135 k-points, light settings) and 19 s (45 k-points, spin-polarised) on 4 vCPUs (Intel Xeon).", "r²SCAN single point, 2 runs (14 atoms): 9 s (288 k-points) and 16 s (135 k-points, spin-polarised, light settings) on 16 vCPUs.", "r²SCAN relaxation, 2 runs (14 atoms, 5 steps): 20 s (135 k-points) and 44 s (288 k-points) on 16 vCPUs.", "r²SCAN single point with band energies (14 atoms, 135 k-points, bands at 148 k-points): 23 s on 16 vCPUs (AMD EPYC).", "Together these used 32 vCPU-minutes."]}}